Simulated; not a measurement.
{"formula": "NaMnSi2O6", "space_group": "C2/c", "property": "Bader charges", "method": {"name": "r²SCAN+U (U = 1.7 eV on Mn), with Bader's analysis of the density", "program": "our DFT code", "known_error": "In our tests on over 100 crystals, our DFT code's and VASP's mean charges of an element differed by 0.01 e in the median, and by about 0.3 e at most, in perchlorates, where our DFT code's match a calculation with all the electrons."}, "notes": ["Sites are numbered by element in the order of the structure's list, and are given only where an element's atoms differ by 0.05 e or more.", "A Bader charge is not an oxidation state: in a salt it's usually smaller, and in an alloy it also counts how the atoms share the space.", "Our own script averages the atoms' charges, and gives any maximum of the density on a bond between two like atoms of a non-metal or metalloid to those atoms.", "The remaining notes are on the crystal's structure and ground state.", "In our tests on oxides, the gap in r²SCAN with a U missed measured ones by 0.5 eV on average, and was about as often too wide as too narrow.", "r²SCAN+U can choose the wrong magnetic order, or give one to a crystal that really has none."], "structure": {"cell": {"a": 9.523, "b": 8.618, "c": 5.369, "beta": 105.1}, "sites": [["Na", "4e", 0, 0.2022, 0.25], ["Mn", "4e", 0, 0.5937, 0.25], ["Si", "8f", 0.2055, 0.0885, 0.7522], ["O", "8f", 0.1183, 0.4234, 0.1636], ["O", "8f", 0.1387, 0.2596, 0.695], ["O", "8f", 0.1435, 0.0082, 0.98]], "relaxed_in": "r²SCAN+U (U = 1.7 eV on Mn)", "starting_structure": "a measured one from the Crystallography Open Database"}, "values": {"mean_charges_e": {"Na": 0.89, "Mn": 1.92, "Si": 3.33, "O": -1.58}, "charges_of_unlike_sites_e": {"O1": -1.52, "O2": -1.52, "O3": -1.7}, "mean_basin_volumes_Å3": {"Na": 7.8, "Mn": 7.8, "Si": 2.8, "O": 14.2}}, "ground_state": {"method": "r²SCAN+U", "program": "our DFT code", "energy_above_hull_meV_per_atom": 0, "magnetic_order": "ferromagnetic"}, "run_times": {"this_property": ["Our DFT code, r²SCAN+U single point with Bader charges (20 atoms, 256 k-points, spin-polarised): 32 s on 16 vCPUs (AMD EPYC)."]}}